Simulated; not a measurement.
{"formula": "Hf4PdC3", "space_group": "R-3m", "property": "plasma frequency and Fermi velocity", "method": {"name": "r²SCAN", "program": "The DFT code and BoltzTraP2 26.3.1", "known_error": "In our tests on 28 metals, its plasma frequencies missed the measured ones by 13% in the median and were mostly too high, most of all in the magnets Fe and FeSn, at 1.7 and 2.6 times the measured."}, "notes": ["BoltzTraP2 interpolated the bands from 1456 irreducible k-points. The sums over the Fermi surface are at 300 K, without spin–orbit coupling. The plasma frequency is Drude's, unscreened. All electrons are taken to have one mean free path λ, which isn't calculated. Correlations that make electrons heavier are left out."], "structure": {"cell": {"a": 3.277, "c": 36.449}, "sites": [["Hf", "6c", 0, 0, 0.1311], ["Hf", "6c", 0, 0, 0.3922], ["Pd", "3a", 0, 0, 0], ["C", "3b", 0, 0, 0.5], ["C", "6c", 0, 0, 0.2416]], "relaxed_in": "r²SCAN", "starting_structure": "a calculated one, made by putting other elements into a structure from the Materials Project or the Crystallography Open Database and relaxing it with the learned potential PET-OMat"}, "values": {"plasma_frequency_eV": 3.17, "rms_fermi_velocity_1e5_m_per_s": 3.75, "resistivity_times_mean_free_path_1e-16_ohm_m2": 20.4, "lowest_plasma_frequency_eV": 2.65, "highest_plasma_frequency_eV": 3.4, "resistivity_times_mean_free_path_along_best_axis_1e-16_ohm_m2": 17.1, "resistivity_times_mean_free_path_along_worst_axis_1e-16_ohm_m2": 33.6}, "ground_state": {"method": "r²SCAN", "program": "dft", "energy_above_hull_meV_per_atom": 57, "magnetic_order": "none"}, "notes_on_the_results": {"notes": ["The plasma frequency is 3.40 eV in the ab plane and 2.65 along c, with a root mean square of 3.17. On their own k-mesh, these sums have 0.39 states per eV and atom at the Fermi level.", "The resistivity times λ is 17.1 × 10⁻¹⁶ Ω m² in the ab plane and 33.6 along c, with a harmonic mean of 20.4."]}, "run_times": {"this_property": ["r²SCAN single point with band energies, 2 runs (8 atoms, 432 k-points): 16 s (bands at 72 k-points) and 22 s (bands at 198 k-points) on 4 vCPUs (AMD EPYC).", "r²SCAN single point with band energies, 5 runs (8 atoms, 432 k-points): from 11 s (bands at 320 k-points) to 19 s (bands at 1,456 k-points) on 16 vCPUs (AMD EPYC), summing to 67 s.", "BoltzTraP2, band interpolation and Boltzmann transport, 4 runs (8 atoms, 3 bands): from 4 s (72 irreducible k-points) to 14 s (1,456 irreducible k-points) on 4 vCPUs (AMD EPYC), summing to 28 s.", "Together these used 22 vCPU-minutes."]}}